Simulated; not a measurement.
{"formula": "VNiPt", "space_group": "Pmmn", "property": "Bader charges", "method": {"name": "r²SCAN, with Bader's analysis of the density", "program": "our DFT code", "known_error": "In our tests on over 100 crystals, our DFT code's and VASP's mean charges of an element differed by 0.01 e in the median, and by about 0.3 e at most, in perchlorates, where our DFT code's match a calculation with all the electrons."}, "notes": ["A Bader charge is not an oxidation state: in a salt it's usually smaller, and in an alloy it also counts how the atoms share the space.", "Our own script averages the atoms' charges, and gives any maximum of the density on a bond between two like atoms of a non-metal or metalloid to those atoms.", "Electrons between the atoms, as in an electride, count as an atom's unless the density has a maximum there.", "The values leave out spin–orbit coupling."], "caution": "The crystal's structure or ground state is in some doubt; see the notes after the results.", "values": {"mean_charges_e": {"V": 1.17, "Ni": -0.39, "Pt": -0.79}, "mean_basin_volumes_Å3": {"V": 9.3, "Ni": 12.0, "Pt": 17.4}}, "structure": {"origin_choice": 2, "cell": {"a": 2.661, "b": 3.615, "c": 8.046}, "sites": [["V", "2a", 0.25, 0.25, 0.2272], ["Ni", "2a", 0.25, 0.25, 0.9314], ["Pt", "2a", 0.25, 0.25, 0.6076]], "relaxed_in": "r²SCAN", "starting_structure": "a calculated one from the Open Quantum Materials Database"}, "ground_state": {"method": "r²SCAN", "program": "our DFT code", "energy_above_hull_meV_per_atom": 63, "magnetic_order": "none"}, "notes_on_the_results": {"notes": ["The remaining notes are on the crystal's structure and ground state.", "Another structure of this formula, one from OQMD in space group Imm2, lies 36 meV per atom below the crystal."]}, "run_times": {"this_property": ["Our DFT code, r²SCAN single point with Bader charges (6 atoms, 1,120 k-points): 62 s on 4 vCPUs (Intel Xeon)."]}}